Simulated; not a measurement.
{"formula": "Ti3NiIr2In2Al", "space_group": "Amm2", "property": "electric field gradients and quadrupole couplings", "method": {"name": "r²SCAN", "program": "our DFT code", "known_error": "These runs use's own PAW data, which differ from the ground state's."}, "notes": ["The gradients are for atoms at rest. Vzz is the tensor's principal value of largest size. A coupling is the size of eQVzz/h, for the isotope's tabulated quadrupole moment Q (Stone, IAEA, INDC(NDS)-0833, 2021). A site's number counts its element's sites in the structure's order.", "Spin–orbit coupling is left out, which can move the gradients at and beside Ir and In. In our tests it moved some heavy elements' by next to nothing, and Bi's in Bi₂Se₃ by over half."], "caution": "Some of these results are doubtful; see the notes after them.", "structure": {"cell": {"a": 3.07, "b": 12.691, "c": 7.346}, "sites": [["Ti", "2a", 0, 0, 0], ["Ti", "4d", 0, 0.192, 0.3945], ["Ni", "2a", 0, 0, 0.5668], ["Ir", "4e", 0.5, 0.1623, 0.1055], ["In", "4e", 0.5, 0.1318, 0.7298], ["Al", "2b", 0.5, 0, 0.3234]], "relaxed_in": "r²SCAN", "starting_structure": "a calculated one from the Open Quantum Materials Database"}, "values": {"sites": {"Ti1": {"Vzz_1e21_V_per_m2": 5.11, "asymmetry": 0.15, "isotope": "49Ti", "quadrupole_coupling_size_MHz": 30.5, "highest_NQR_line_MHz": 6.52}, "Ti2": {"Vzz_1e21_V_per_m2": 2.63, "asymmetry": 0.24, "isotope": "49Ti", "quadrupole_coupling_size_MHz": 15.7, "highest_NQR_line_MHz": 3.35}, "Ni": {"Vzz_1e21_V_per_m2": -0.62, "asymmetry": 0.89, "isotope": "61Ni", "quadrupole_coupling_size_MHz": 2.42, "highest_NQR_line_MHz": 1.36}, "Ir": {"Vzz_1e21_V_per_m2": 24.1, "asymmetry": 0.57, "Vzz_axis": "along a", "isotope": "191Ir", "quadrupole_coupling_size_MHz": 476, "highest_NQR_line_MHz": 251}, "In": {"Vzz_1e21_V_per_m2": 8.53, "asymmetry": 0.26, "isotope": "115In", "quadrupole_coupling_size_MHz": 159, "highest_NQR_line_MHz": 26.4}, "Al": {"Vzz_1e21_V_per_m2": 1.32, "asymmetry": 0.43, "isotope": "27Al", "quadrupole_coupling_size_MHz": 4.7, "highest_NQR_line_MHz": 1.36}}}, "ground_state": {"method": "r²SCAN", "program": "our DFT code", "energy_above_hull_meV_per_atom": 31, "magnetic_order": "none"}, "notes_on_the_results": {"notes": ["By Löwdin's projections in our DFT code, Ir's d orbitals hold 8.01 electrons, and dxy + dx²−y² − (dxz + dyz)/2 − dz² is +0.11, with z along the axis of Vzz. These counts move charge from anions to cations, so they compare only between sites with like neighbours, and to about 0.03 electron. A positive imbalance makes Vzz more positive, but uneven p orbitals, which aren't counted, often outweigh it.", "The gradient at Ir is less sure than the known error says.", "The gradient at Ni is less sure than the known error says. In our repeats of gradients over 0.3 × 10²¹ V/m² that passed our other checks, our DFT code's and VASP's sizes differed by over a quarter at 17 of 48 sites of Ni, against 4% of the sites of most other elements.", "At Ti1, Ti2, Ni, In and Al, a coarser mesh of k-points may change the gradient by up to a quarter, or by 0.04 × 10²¹ V/m² where it is small.", "Where the asymmetry is near 1, Vzz's sign and axis say little."]}, "run_times": {"this_property": ["Our DFT code, r²SCAN single point with electric field gradients (9 atoms, 2,880 k-points): 2.1 min on 4 vCPUs (Intel Xeon).", "Our DFT code, r²SCAN single point with electric field gradients on a coarser k-mesh as a check (9 atoms, 1,344 k-points): 77 s on 4 vCPUs (Intel Xeon).", "Our DFT code, r²SCAN single point (9 atoms, 624 k-points): 50 s on 4 vCPUs (AMD EPYC).", "Together these used 17 vCPU-minutes."]}}